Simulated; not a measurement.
{"formula": "YbFe6Ge6", "space_group": "P6/mmm", "property": "electric field gradients and quadrupole couplings", "method": {"name": "r²SCAN", "program": "dft", "known_error": "In our tests on 74 crystals, none a known magnet or with a U, 83 quadrupole couplings lay typically 10% from the measured ones, but small ones can be far off, and in four salts with nearly degenerate d orbitals Fe's Mössbauer splittings were mostly 1.6 to 3 times too large."}, "notes": ["The gradients are for atoms at rest. Vzz is the tensor's principal value of largest size. A coupling is the size of eQVzz/h, for the isotope's tabulated quadrupole moment Q (Stone, IAEA, INDC(NDS)-0833, 2021). A site's number counts its element's sites in the structure's order.", "Spin–orbit coupling is left out, which can move the gradients at and beside Yb. In our tests it moved some heavy elements' by next to nothing, and Bi's in Bi₂Se₃ by over half.", "The gradients are those of the magnetic state, whose order, uneven filling of the orbitals or slight distortion can give a site a gradient or an asymmetry that the structure's symmetry forbids. Where it makes a site's atoms differ, the largest is given. An NQR line leaves out the hyperfine field of that order, which would split it.", "The remaining notes are on the crystal's structure and ground state.", "r²SCAN binds trivalent Yb too weakly, by about 0.6 eV for each Yb atom beyond its usual error, and divalent YbCl₂ by 0.4, in our tests against measurement. It also puts Yb's filled 4f levels too high, which narrows the gap of a compound of divalent Yb or closes it.", "r²SCAN can give a metal moments that are too large, or that the real one lacks, and can choose the wrong order."], "caution": "Some of these results are doubtful; see the notes after them.", "values": {"sites": {"Yb": {"Vzz_1e21_V_per_m2": null}, "Fe": {"Vzz_1e21_V_per_m2": -3.36, "asymmetry": 0.79}, "Ge1": {"Vzz_1e21_V_per_m2": -10.0, "asymmetry": 0.0, "Vzz_axis": "along c", "isotope": "73Ge", "quadrupole_coupling_size_MHz": 47.5, "highest_NQR_line_MHz": 7.91}, "Ge2": {"Vzz_1e21_V_per_m2": -15.5, "asymmetry": 0.0, "Vzz_axis": "along c", "isotope": "73Ge", "quadrupole_coupling_size_MHz": 73.5, "highest_NQR_line_MHz": 12.2}, "Ge3": {"Vzz_1e21_V_per_m2": -4.68, "asymmetry": 0.0, "Vzz_axis": "along c (along its bonds to Ge and Yb)", "isotope": "73Ge", "quadrupole_coupling_size_MHz": 22.2, "highest_NQR_line_MHz": 3.7}}}, "structure": {"cell": {"a": 5.109, "c": 8.147}, "sites": [["Yb", "1a", 0, 0, 0], ["Fe", "6i", 0.5, 0, 0.2502], ["Ge", "2c", "1/3", "2/3", 0], ["Ge", "2d", "1/3", "2/3", 0.5], ["Ge", "2e", 0, 0, 0.3455]], "relaxed_in": "r²SCAN", "starting_structure": "a calculated one from the Materials Project"}, "ground_state": {"method": "r²SCAN", "program": "dft", "energy_above_hull_meV_per_atom": 0, "magnetic_order": "antiferromagnetic"}, "notes_on_the_results": {"notes": ["In 10²¹ V/m², Vzz comes out as −2.13 (asymmetry 0.00) at Yb. That isn't given as a value, since the f shell may be partly filled, and this calculation can't be relied on for which of its orbitals are filled.", "By Löwdin's projections, Ge1's p orbital along the axis of Vzz holds 1.16 electrons, and the two across it 0.97 each on average; Ge2's p orbital along the axis of Vzz holds 1.18 electrons, and the two across it 0.87 each on average; Ge3's p orbital along the axis of Vzz holds 0.99 electrons, and the two across it 1.00 each on average. These counts move charge from anions to cations, so they compare only between sites with like neighbours, and to about 0.03 electron. In our tests such counts followed large changes of a gradient, but not always those of about 10%.", "At Fe, a coarser mesh of k-points may change the gradient by up to a quarter, or by 0.04 × 10²¹ V/m² where it is small.", "The remaining notes are on the crystal's structure and ground state.", "Spin–orbit coupling takes the ground state's density of states at the Fermi level from 0.26 to 0.33 per eV per atom."]}, "run_times": {"this_property": ["r²SCAN single point with electric field gradients, 2 runs (13 atoms, spin-polarised): 2.1 min (600 k-points) and 3.1 min (1,352 k-points) on 16 vCPUs (AMD EPYC).", "r²SCAN single point (13 atoms, 600 k-points, spin-polarised): 99 s on 16 vCPUs (AMD EPYC).", "Together these used 1.8 vCPU-hours."]}}